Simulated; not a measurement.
{"property": "binding of a point defect to a dislocation", "host": "AlAs", "host_structure": "zinc-blende", "dislocation": "perfect 60° dislocation", "burgers_vector": "1/2⟨110⟩, 4.02 Å long", "line": "⟨110⟩", "glide_plane": "{111}", "core": "As core", "form": "glide set, with a 5/7 ring and a single period (rings as seen along the line)", "defect": "Sb in place of As", "series": ["Substitutes for As, and its vacancy, at the perfect 60° dislocation (As core) in AlAs, by defect", "Sb in place of As at the dislocations of AlAs, by dislocation"], "definition": "The defect's energy in the perfect crystal less that at its best place found at the core, each over the same cell without it, so that a positive value means attraction. The defect is defined by the atoms added and removed, and may take any shape. The main value has the Fermi level at the middle of each method's own gap, and on each side the charge that HSE06 makes stable there, among those found. The cores' own bands keep their filling.", "cell": "A periodic cell of 576 atoms, 16.1 Å long along the line, has two straight dislocations of opposite sign. Each lies 20 Å from the nearest other, and the cell was strained to cancel its mean stress, except along the line. They were begun undissociated, and the cell is too small for widely split partials. The two cores are chemically unlike, and can carry opposite charges, which shifts each one's electrostatic potential. One dislocation takes the defect.", "method": "Plane-wave PAW DFT in our DFT code, at 0 K, with no vibrations or spin–orbit coupling. Every run has a cutoff of 330 eV (the middle of its fade, and below the program's default for many elements), with our DFT code's larger frozen core for As, and Gaussian smearing of 0.01 eV. r²SCAN relaxed the structures, at its own lattice. The values in HSE06 and a dielectric-dependent r²SCAN hybrid (12.1% exact exchange, which is 1/ε∞ in r²SCAN) are single points on those. Each supercell's energy follows our DFT code's search for lower electronic states, magnetic ones included. The reference is a perfect supercell of 576 atoms with the same length along the line. Forces are under 0.02 eV/Å, at the k-point (¼, ¼, ¼). Charged cells have Kumagai and Oba's correction, with r²SCAN's static permittivity (a mean of 10.3), and the two cells are aligned by the potential at the atoms farthest from the cores. A charge counts only where our own test finds its carriers bound to the defect, and not spread through the cell or along a core. A carrier that only a hybrid's own relaxation would trap is missed.", "search": "At the core the learned potential PET-MAD made 57 relaxations, from unlike sites and from random leaps. At each charge of the main search another learned potential relaxed 37 starts. DFT relaxed 27 structures: the lowest of those and some sites picked for their strain or bonding, and at other charges its own lowest and some with a bond opened. The perfect crystal was searched likewise, with 3 in DFT.", "known_errors": "This kind of calculation missed its small check against measurements. In Si, r²SCAN binds neutral O 44% and neutral B 90% more strongly than measured, and neutral Au 53% more weakly, though measurements average over sites. A weaker check of sites, mostly against images of nitride alloys, passed with 9 of 10: in eight cases in GaN, AlN and diamond (four from one experiment) r²SCAN puts the solute on the observed side of the core, as its size alone would, and in GaN it picks the dislocation that gathers more Al, but not the one that gathers more Mg. Binding energies in other hosts, and the charge levels, are unchecked. In 15 repeats, a cell with 1.8 times the atoms changed r²SCAN's binding by 0.025 eV (3%) on average, and by up to 0.08 eV (20%) for a charged dopant in GaAs. In 5, a longer line changed it by 0.016 eV (1%) on average. In 29 random cases, two searches from different seeds, one twice as wide and neither with exchanges of atoms, gave main values within 0.05 eV in 25. For a vacancy and an interstitial in SiC they differed by 0.6 and 0.7 eV (19 and 66%). In 6 cases the energy at some charge differed by over 0.1 eV, so the other charges and the levels are less sure. On 67 bindings in 14 semiconductors, r²SCAN in VASP differed by 0.024 eV (2%) on average, and at most by 0.18 eV (43%), for Cu in InP. That leaves out five in which VASP ended in another spin state, and those in which it gave no value. In 58 tests of r²SCAN, PBEsol and RPBE on small cells, these settings gave forces within 0.5% of those at 600 eV with the default cores.", "charge": {"at_the_core": 0, "in_the_perfect_crystal": 0}, "binding_energy_eV": {"r²SCAN": 0.39, "HSE06": 0.38, "dielectric-dependent r²SCAN hybrid": 0.4}, "agreement": "All find attraction. They span 0.02 eV, or 5% of their mean size.", "by_charge": {"+2": {"r²SCAN at the core": "2 As + 2 Al at 2.55–2.75 Å, 0.0 μB", "r²SCAN in the perfect crystal": "leaves holes in a band"}, "+1": {"r²SCAN at the core": "1 As + 2 Al at 2.59–2.63 Å, 1.0 μB", "r²SCAN in the perfect crystal": "not calculated"}, "0": {"r²SCAN at the core": "4 Al at 2.63–2.73 Å, 0.0 μB", "r²SCAN in the perfect crystal": "4 Al at 2.60–2.61 Å, 0.0 μB", "binding_eV": {"r²SCAN": 0.39, "HSE06": 0.38}}, "−2": {"r²SCAN at the core": "changes the other dislocation's bonds, probably by passing carriers to it", "r²SCAN in the perfect crystal": "leaves electrons in a band"}}, "charge_levels": {"about": "Transitions between the charges that count, in eV above the perfect crystal's valence edge, so with no shallow, hydrogen-like ones. HSE06 has only the charges that r²SCAN makes stable, or nearly so, in or near its gap, at the core or in the crystal. The core's are given only within the window in which the clean core stays neutral, as judged by the clean array's bands and by opening or forming a bond to trap two carriers, with like trials of one. Here it's narrowed by a deeper trap, which separate runs found by relaxing a guest's charged form without the guest.", "r²SCAN": {"crystal's_gap": 1.81, "in_the_perfect_crystal": "none found", "window": [0.59, 1.35], "at_the_core": {"+2/0": 0.73}, "binding_eV_with_the_Fermi_level_at_the_window's_ends": [0.67, 0.39]}, "HSE06": {"crystal's_gap": 2.09, "in_the_perfect_crystal": "none found", "window": [0.83, 1.65], "at_the_core": {"+2/0": 0.95}, "binding_eV_with_the_Fermi_level_at_the_window's_ends": [0.62, 0.38]}}, "by_place": {"about": "r²SCAN's binding at each unlike place that it relaxed, with the charge 0 there and in the perfect crystal.", "columns": ["x from the core's middle (Å)", "y", "the clean site's volume (% over the crystal's)", "nearest atoms", "binding (eV)"], "rows": [[-1.5, 3.2, 8.4, "4 Al at 2.63–2.73 Å", 0.39], [2.3, 3.2, 6.4, "4 Al at 2.63–2.67 Å", 0.31], [0.8, -0.1, 8.5, "3 Al + 1 As at 2.56–3.18 Å", 0.29], [-1.3, -0.3, -4.3, "3 Al + 1 As at 2.57–2.62 Å", 0.12], [10.3, 9.9, 0.0, "4 Al at 2.60–2.61 Å", 0.01, "between the dislocations"], [-0.9, -3.6, -7.6, "4 Al at 2.54–2.59 Å", -0.42], [0.9, -0.4, 8.5, "2 As + 2 Al at 2.57–2.87 Å", -0.45]]}, "structures_in_r²SCAN": {"about": "Of the main states. Atoms are given in Å from the guest, with z along the line, and at the core y normal to {111}. The crystal's nearest neighbours are 2.46 Å apart. A Löwdin charge depends on its basis, and suits only a comparison of the two places.", "clean_core": {"period_ang": 4.02, "in_8.03_ang_of_line": {"rings_of_3_4_5_or_7_atoms": {"5": 2, "7": 6}, "atoms_without_their_four_usual_neighbours": {"As bonded to 2 Al and 1 As": 2, "As bonded to 3 Al and 1 As": 2}}, "shortest_and_longest_bonds_ang": {"Al–As": [2.38, 2.6], "As–As": [2.46, 2.46]}, "least_and_greatest_bond_angle_deg": [81, 135]}, "at_the_core": {"ang_from_the_core's_middle": 3.5, "side": "away from the extra half-plane (stretched)", "clean_site's_Voronoi_volume_percent_over_the_crystal's": 8.4, "clean_site's_neighbours": {"Al": 4}, "electron's_potential_energy_at_the_clean_site_over_the_far_atoms'_eV": -0.08, "nearest_atoms": "4 Al at 2.63–2.73 Å", "ang_off_its_site": 0.04, "host_atoms_that_moved_over_0.3_bonds": 0, "Lowdin_charge_e": -0.06, "moment_added_to_the_cell_muB": 0.0, "atoms": ["Sb 0.00 0.00 0.00", "Al -1.28 0.93 2.11", "Al -1.28 0.93 -2.11", "Al -0.77 -2.55 -0.06", "Al 2.61 0.77 0.13", "As 0.11 -3.52 1.99", "As -0.04 0.01 -4.05", "As -0.04 0.01 4.05", "As 0.13 -3.52 -2.07", "As 2.22 -3.38 -0.78", "As -1.11 3.42 -2.01", "As 2.47 3.30 0.10", "As -1.11 3.41 2.04", "As -3.69 0.13 2.00", "As -3.68 0.13 -2.05", "As 3.82 -0.01 -1.88", "As 3.82 -0.01 2.19"]}, "in_the_perfect_crystal": {"nearest_atoms": "4 Al at 2.60–2.61 Å", "ang_off_its_site": 0.0, "host_atoms_that_moved_over_0.3_bonds": 0, "Lowdin_charge_e": -0.06, "moment_added_to_the_cell_muB": 0.0, "relaxation_volume_from_the_cell's_pressure_ang3": 11.8, "atoms": ["Sb 0.00 0.00 0.00", "Al -1.23 0.87 2.12", "Al -1.23 0.87 -2.12", "Al 2.46 0.87 0.00", "Al 0.00 -2.61 0.00", "As 0.00 0.00 -4.05", "As 0.00 0.00 4.05", "As 3.52 0.00 -2.03", "As 1.17 -3.32 -2.03", "As 3.52 0.00 2.03", "As 2.34 3.32 0.00", "As 1.17 -3.32 2.03", "As -2.35 -3.32 0.00", "As -1.17 3.32 -2.03", "As -3.52 0.00 2.03", "As -1.17 3.32 2.03", "As -3.52 0.00 -2.03"]}}, "run_times": ["r²SCAN relaxation of the host alone in the dipole's cell, with a search for lower electronic states, in our DFT code (576 atoms): 31 s on one H100.", "a search of a defect's sites and shapes, with the learned potential PET-MAD, 2 runs (576 atoms): 242 to 251 s each on 16 vCPUs (AMD EPYC, AMD EPYC 9755).", "r²SCAN relaxation of the defect in the dipole's cell, with a search for lower electronic states, in our DFT code, 27 runs (576 atoms): 30 to 207 s each on one H100.", "relaxations with a learned potential, and not DFT, 7 runs (576 atoms): 5 to 12 s each on one shared H100.", "r²SCAN relaxation of the host after the guest has left, in the dipole's cell, with a search for lower electronic states, in our DFT code, 3 runs (576 atoms): 31 to 46 s each on one H100.", "HSE06 single point of the defect in the dipole's cell, with a search for lower electronic states, in our DFT code, 2 runs (576 atoms): 49 to 51 s each on one H100.", "HSE06 single point of the host alone in the dipole's cell, with a search for lower electronic states, in our DFT code (576 atoms): 49 s on one H100.", "r²SCAN relaxation of carriers that the clean core traps, in the dipole's cell, with a search for lower electronic states, in our DFT code, 8 runs (576 atoms): 31 to 216 s each on one H100.", "HSE06 single point of carriers that the clean core traps, in the dipole's cell, with a search for lower electronic states, in our DFT code, 2 runs (576 atoms): 49 to 68 s each on one H100.", "dielectric-dependent r²SCAN hybrid single point of the defect in the dipole's cell, with a search for lower electronic states, in our DFT code (576 atoms): 69 s on one H100.", "dielectric-dependent r²SCAN hybrid single point of the host alone in the dipole's cell, with a search for lower electronic states, in our DFT code (576 atoms): 70 s on one H100.", "r²SCAN relaxation of the host alone in the perfect supercell, with a search for lower electronic states, in our DFT code (576 atoms): 24 s on one H100.", "r²SCAN relaxation of the defect in the perfect supercell, with a search for lower electronic states, in our DFT code, 3 runs (576 atoms): 27 to 36 s each on one H100.", "HSE06 single point of the defect in the perfect supercell, with a search for lower electronic states, in our DFT code (576 atoms): 49 s on one H100.", "HSE06 single point of the host alone in the perfect supercell, with a search for lower electronic states, in our DFT code (576 atoms): 50 s on one H100.", "dielectric-dependent r²SCAN hybrid single point of the defect in the perfect supercell, with a search for lower electronic states, in our DFT code (576 atoms): 71 s on one H100.", "dielectric-dependent r²SCAN hybrid single point of the host alone in the perfect supercell, with a search for lower electronic states, in our DFT code (576 atoms): 72 s on one H100."]}